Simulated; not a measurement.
{"formula": "Ta3NbS6", "space_group": "P6_322", "property": "refractive index and optical absorption", "method": {"name": "r²SCAN by independent particles, moved to HSE06's gap, without excitons, local fields, phonons or spin–orbit coupling", "program": "dft", "known_error": "We have no test on magnets, and in our tests on 54 other crystals with direct gaps over 1.2 eV, it missed the refractive index measured below the gap by 3% on average."}, "notes": ["In a magnet one shift for all transitions is crude, and those within an ion's own shell, which colour many such crystals, are missing.", "Spin–orbit coupling, which is left out, may change the gap and this spectrum.", "The onsets share the error of HSE06's gap. In our one test on a magnet of a 4d or 5d metal HSE06's gap was about 2 eV wider than the measured one, and in 44 magnetic insulators of 3d metals it missed by 0.7 eV on average.", "The remaining notes are on the crystal's structure and ground state.", "r²SCAN can choose the wrong magnetic order, or give one to a crystal that really has none."], "caution": "Some of these results are doubtful; see the notes after them.", "structure": {"cell": {"a": 5.774, "c": 12.749}, "sites": [["Ta", "2a", 0, 0, 0], ["Ta", "4f", "1/3", "2/3", 0.5015], ["Nb", "2c", "1/3", "2/3", 0.25], ["S", "12i", 0.0002, 0.3318, 0.8772]], "relaxed_in": "r²SCAN", "starting_structure": "a calculated one from the Open Quantum Materials Database"}, "values": {"refractive_index_at_long_wavelengths": 3.95, "electronic_permittivity": 15.6, "refractive_index_at_589_nm": 3.86, "refractive_index_at_589_nm_by_polarisation": {"across c": 3.88, "along c": 3.81}, "birefringence_at_long_wavelengths": 0.001, "birefringence_at_589_nm": 0.068, "abbe_number": null, "onset_of_direct_absorption_at_1_per_μm_eV": 0.8, "onset_above_band_gap_eV": 0.37, "onset_of_direct_absorption_at_10_per_μm_eV": 1.38, "direct_absorption_at_589_nm_per_μm": 41, "efficiency_of_an_ideal_solar_cell_0.5_μm_thick_by_direct_absorption_percent": 9.2}, "ground_state": {"method": "r²SCAN", "program": "dft", "energy_above_hull_meV_per_atom": 0, "magnetic_order": "antiferromagnetic"}, "notes_on_the_results": {"notes": ["Every transition is moved up by 0.24 eV, which makes the least direct gap 0.65 eV, as in HSE06. The band gap in HSE06 is 0.43 eV, and without phonons nothing is absorbed between the two.", "The transition across r²SCAN's least direct gap, at Γ, is allowed: its Kane energy 2|p|²/m is 1.21 eV, as a mean over polarisations (0.00 across c and 3.6 along c).", "Some polarisation reaches 1 per μm at 0.68 eV, and at 0.82 eV all of them do, a spread of 0.14 eV. By axis, it is first reached at 0.82 eV across c and 0.68 eV along c.", "Up to 8 eV, the mean ε₂, smoothed by 0.1 eV, has peaks of 16 at 2.1 eV, 9.9 at 4.6 eV and 9.9 at 6.2 eV.", "Light of 589 nm lies above the direct gap, so the index there is the real part of a complex one, which we haven't tested and which can change fast with the wavelength. The mean index doesn't rise from 656 nm to 486, where it is 4.43 and 3.34, so it has no Abbe number.", "Sunlight (AM1.5G) offers 66.8 mA/cm² above the band gap of 0.43 eV, of which a film 500 nm thick on a mirror, with no reflection at its front, absorbs 56.7 by direct transitions. With only the radiative loss of a perfect absorber with that gap, a film's efficiency would be 9.2%.", "HSE06 can hold up moments and open a false gap in a compound of a 4d or 5d metal that is really a metal, as many ruthenates and molybdates are.", "The remaining notes are on the crystal's structure and ground state.", "Calculated moments can open a gap as narrow as this crystal's in one that is really a metal, as r²SCAN's do in TaSe₂, though a real gap may also be wider."]}, "run_times": {"this_property": ["HSE06 single point with band energies, 2 runs (20 atoms, 32 k-points, spin-polarised): 58 s (bands at 1 k-point) and 2.1 min (bands at 3 k-points) on 16 vCPUs (AMD EPYC).", "HSE06 single point with band energies (20 atoms, 32 k-points, bands at 1 k-point, spin-polarised): 58 s on 32 vCPUs (AMD EPYC).", "PBEsol+U single point, 4 runs (20 atoms, 18 k-points, spin-polarised): 17 to 28 s each on 4 vCPUs (AMD EPYC), summing to 87 s.", "PBEsol+U search for the lowest filling of the orbitals (20 atoms, 18 k-points, spin-polarised, light settings): 36 s on 4 vCPUs (AMD EPYC).", "r²SCAN single point with independent-particle optics (20 atoms, 147 k-points, 201 bands, k·p interpolation between the k-points, spin-polarised): 67 s on 16 vCPUs (AMD EPYC).", "r²SCAN single point with independent-particle optics (20 atoms, 147 k-points, 1 k-point for the optics, 65 empty bands, spin-polarised): 41 s on 16 vCPUs (AMD EPYC).", "Together these used 2.0 vCPU-hours."]}}